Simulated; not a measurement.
{"material": "amorphous Hf₆₂Y₃₈ oxide", "family": "amorphous high-κ oxides", "design": {"base": "Hf", "second": "Y", "second_percent": 38, "third": null, "third_percent": 0, "fourth": null, "fourth_percent": 0, "nitrogen": 0}, "nominal_atomic_percent": {"Hf": 22.06, "O": 64.41, "Y": 13.52}, "method": "The learned potential PET-MAD-S 1.6 cooled 6 melts of about 103 atoms (starting temperature 4300 to 4500 K) at 98 to 840 K/ps, with its pressure corrected to DFT's, to 45% of their starting temperature, and then to 300 K in a few ps. r²SCAN+rVV10 then relaxed each glass's atoms and volume at 0 K. Springs kept the hot anions from pairing. So fast a quench leaves more disorder than a real glass has, and the composition may really crystallise or unmix. VASP then calculated the cells in r²SCAN+rVV10 at one k-point, without spin. A cell counts as relaxed if no force is over 0.15 eV/Å. A learned potential proposes how the ions follow a strain or a field, and directions in which it slides are pinned. That can leave one cell's modulus a fifth too high. The moduli are Voigt's averages, an upper bound. Neighbours are counted within 1.32 times the cation's usual distance to its three nearest anions, and their means are over the cations. The mean bond length averages each kind of bond's median. The formation energy is from the elements' crystals and molecules, whose runs had their own cutoff and k-meshes, with no correction. The electrons' responses are plain r²SCAN's. The spectrum is of independent electrons on a finer mesh, with the empty bands raised by HSE06's shift. Tauc's line is fitted where α is 30,000 to 200,000 per cm, and no gap is given where it ends well below the cells' lowest transitions. The index is at 633 nm, from ε∞ in a finite field, with that spectrum's dispersion.", "check_against_measurements": {"summary": "Against measurements on dense films and bulk glasses of oxides and oxynitrides, this method's mean error, and its root-mean-square error in a change, were: density 1% low and 5% (45 cases); Young's modulus 18% low and 21% (29 cases); index 1% high and 3% (34 cases); dielectric constant κ 3% low and 37% (76 cases); Tauc gap 13% low and 23% (31 cases, and 1 with no value). Over amorphous materials of all sorts, they were 1% high and 2% for 50 bond lengths, and 1% high and 13% for 53 coordination numbers. No formation energy or thermal conductivity was compared.", "properties": {"density": {"bar": "met", "least_change_taken_as_resolved": "12%"}, "Young's modulus": {"bar": "missed, with an error in a change of 21% (23% among films), against a bar of 11% and 64% for predicting no change", "least_change_taken_as_resolved": "26%"}, "refractive index": {"bar": "missed, with an error in a change of 4.1% among films, against a bar of 3.5% and 19% for predicting no change", "least_change_taken_as_resolved": "7%"}, "dielectric constant κ": {"bar": "missed, with an error in a change of 37% (45% among films), against a bar of 15% and 90% for predicting no change", "least_change_taken_as_resolved": "57%"}, "Tauc gap": {"bar": "missed, with an error in a change of 23%, against a bar of 9% and 39% for predicting no change", "least_change_taken_as_resolved": "26%"}, "mean bond length": {"bar": "missed, with an error in a change of 2.7% among films, against a bar of 2% and 22% for predicting no change", "least_change_taken_as_resolved": "4%"}, "mean coordination number": {"bar": "missed, with an error in a change of 13% (15% among films), against a bar of 10% and 69% for predicting no change", "least_change_taken_as_resolved": "17%"}}}, "density_g_per_cm3": {"mean": 7.825, "standard_error": 0.056, "cells": 6}, "youngs_modulus_gpa": {"mean": 128.835, "standard_error": 6.775, "cells": 6}, "refractive_index": {"mean": 2.05, "standard_error": 0.007, "cells": 4}, "static_dielectric_constant": {"mean": 19.27, "standard_error": 0.655, "cells": 4}, "tauc_gap_ev": {"mean": 5.533, "standard_error": 0.036, "cells": 4}, "mean_coordination": {"mean": 6.368, "standard_error": 0.049, "cells": 6}, "mean_bond_length_angstrom": {"mean": 2.181, "standard_error": 0.004, "cells": 6}, "formation_energy_ev_per_atom": {"mean": -3.789, "standard_error": 0.008, "cells": 6}, "reuss_lower_bound_on_youngs_modulus_gpa": 113.921, "neighbours": {"Hf": {"O": {"number": 6.206, "median_distance_angstrom": 2.094}}, "O": {"Hf": {"number": 2.121, "median_distance_angstrom": 2.094}, "Y": {"number": 1.399, "median_distance_angstrom": 2.313}}, "Y": {"O": {"number": 6.631, "median_distance_angstrom": 2.313}}}, "spectrum": {"note": "Near and below the gap it includes the defect states that so fast a quench leaves.", "photon_energy_ev": [4.5, 5.0, 5.5, 6.0, 6.5, 7.0, 7.5, 8.0, 8.5], "epsilon_2": [0.0, 0.0, 0.025, 0.307, 1.15, 2.561, 4.034, 4.994, 5.405]}, "notes_on_the_results": {"remarks": ["2 of the 6 melts showed Bragg peaks at first, and ended amorphous only when cooled again, faster.", "HSE06's highest filled and lowest empty levels at Γ, which may be a defect's, lie 5.18, 5.39, 5.56, 5.14 eV apart in the cells. It puts the six levels on each side of the gap 1.09 eV further apart, on average, than r²SCAN does.", "Tauc's line is fitted to the cells' mean r²SCAN spectrum of independent electrons, raised by that much, where α is 30,000 to 200,000 cm⁻¹. α first reaches 10,000 cm⁻¹ at 5.70 eV and 100,000 cm⁻¹ at 6.40 eV.", "The cells' own indices are 2.036, 2.066, 2.043, 2.055, and those cells' mean density is 7.874 g/cm³."]}, "run_times": ["melt and quench on the learned potential PET-MAD-S 1.6 (with VASP's single points, to correct its pressure), 6 runs (101 to 104 atoms): 4,313 to 11,421 s each on 4 vCPUs (AMD EPYC, Intel Xeon).", "r²SCAN+rVV10 relaxation in VASP, 6 runs (101 to 104 atoms): 445 to 922 s each on 16 vCPUs (AMD EPYC).", "r²SCAN response to a field in VASP, 4 runs (101 to 104 atoms): 2,056 to 3,438 s each on 16 vCPUs (AMD EPYC).", "r²SCAN+rVV10 force constants in VASP, 4 runs (101 to 104 atoms): 754 to 1,051 s each on 16 vCPUs (AMD EPYC).", "r²SCAN+rVV10 elastic constants in VASP, 6 runs (101 to 104 atoms): 792 to 2,114 s each on 16 vCPUs (AMD EPYC, Intel Xeon).", "HSE06 levels in VASP, 4 runs (101 to 104 atoms): 264 to 387 s each on 16 vCPUs (AMD EPYC).", "r²SCAN optical spectrum in VASP, 4 runs (101 to 104 atoms): 692 to 1,279 s each on 16 vCPUs (AMD EPYC)."]}